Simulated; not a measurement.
{"formula": "BaSi6ON8", "space_group": "Imm2", "property": "band gap", "method": {"name": "HSE06, without phonons or spin–orbit coupling, but for the values that name the coupling", "program": "dft"}, "notes": ["Coordinates of k are in the reciprocal axes of the conventional cell."], "structure": {"cell": {"a": 8.121, "b": 9.716, "c": 4.841}, "sites": [["Ba", "2a", 0, 0, 0], ["Si", "4d", 0, 0.3389, 0.4616], ["Si", "8e", 0.1959, 0.3406, 0.9653], ["O", "2b", 0, 0.5, 0.3791], ["N", "4c", 0.2281, 0, 0.4358], ["N", "4d", 0, 0.3121, 0.8112], ["N", "8e", 0.1747, 0.2776, 0.3038]], "relaxed_in": "r²SCAN", "starting_structure": "a calculated one from the Materials Project"}, "values": {"band_gap_eV": 5.62, "gap_type": "indirect", "valence_top_at": "zone-boundary point k = (0, 1, 0)", "conduction_bottom_at": "zone-boundary point k = (0.5, 0, 0.5)", "least_direct_gap_eV": 5.72, "least_direct_gap_at": "zone-boundary point k = (0.5, 0, 0.5)", "band_gap_with_spin_orbit_eV": 5.62}, "ground_state": {"method": "r²SCAN", "program": "dft", "energy_above_hull_meV_per_atom": 0, "band_gap_eV": 4.79, "magnetic_order": "none"}, "notes_on_the_results": {"notes": ["Spin–orbit coupling doesn't change the gap in r²SCAN on this structure, and so is taken not to change HSE06's."], "on_the_method": {"known_error": "In our tests on crystals other than halides to which it gave 4 to 6 eV, HSE06 missed 14 measured band gaps by 0.4 eV on average, nearly always too narrow, and 28 edges of absorption by as much, either way."}}, "run_times": {"this_property": ["HSE06 single point with band energies (16 atoms, 32 k-points, bands at 3 k-points): 47 s on 16 vCPUs (AMD EPYC).", "r²SCAN+SOC single point with band energies (16 atoms, 45 k-points, with a search for the band edges): 2.1 min on 16 vCPUs (Intel Xeon).", "Together these used 47 vCPU-minutes.", "Of these, the runs added for a study of the band edges with spin–orbit coupling used 34 vCPU-minutes."]}}